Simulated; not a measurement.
{"formula": "BaTi5O11", "space_group": "P2_1/c", "property": "vacancy", "of": {"defect": "Ti vacancy", "site": ["Ti", "4e", 0.295, 0.6611, 0.0512], "charge": 0}, "method": {"name": "r²SCAN supercell, relaxed in a fixed cell", "program": "dft", "known_error": "In 25 pure metals the vacancy's energy was 0.3 eV from the measured one on average and up to 1.1 eV off, and five vacancies other than O's in compounds with a gap were 0.2 to 1.1 eV too low; no alloy or metallic compound was checked, and of magnetic compounds only two oxides, whose O vacancies were 0.3 and 0.9 eV too high."}, "notes": ["Those differ slightly, which adds to the error of any difference between the runs, and can by itself fail a check.", "It is in a supercell of 136 atoms that repeats every 9.9 Å.", "In the compound the chemical potential of Ti is at most its element's, and wherever it is lower, the vacancy costs less by as much.", "Only the neutral defect was calculated, though in a crystal with a gap a charged one may cost less.", "An element's sites are numbered in the order in which the structure lists them.", "The remaining notes are on the crystal's structure and ground state.", "In a wide-gap oxide of Ti, V, Nb, Ta, Mo or W, the gap in r²SCAN is typically 0 to 15% below the measured edge of absorption, by our tests."], "caution": "Some of these results are doubtful; see the notes after them.", "values": {"formation_energy_with_its_atom_put_in_its_element_eV": 12.33, "the_same_with_no_atom_moved_eV": 16.59, "element_as": "ω-Ti (space group P6/mmm, lower in r²SCAN than its usual form)", "change_of_net_moment_muB": 2.0}, "structure": {"cell": {"a": 7.545, "b": 14.091, "c": 9.939, "beta": 130.28}, "sites": [["Ba", "4e", 0.0344, 0.0823, 0.2346], ["Ti", "4e", 0.0239, 0.661, 0.6559], ["Ti", "4e", 0.2395, 0.1758, 0.6894], ["Ti", "4e", 0.295, 0.6611, 0.0512], ["Ti", "4e", 0.4764, 0.5095, 0.7314], ["Ti", "4e", 0.4906, 0.1743, 0.07], ["O", "4e", 0.0195, 0.6037, 0.84], ["O", "4e", 0.0123, 0.7477, 0.0063], ["O", "4e", 0.2114, 0.5716, 0.6713], ["O", "4e", 0.2346, 0.2394, 0.8709], ["O", "4e", 0.2474, 0.0871, 0.0254], ["O", "4e", 0.2666, 0.7412, 0.8749], ["O", "4e", 0.2809, 0.0833, 0.5835], ["O", "4e", 0.2991, 0.5909, 0.2281], ["O", "4e", 0.4799, 0.2412, 0.2428], ["O", "4e", 0.4988, 0.0979, 0.9119], ["O", "4e", 0.5063, 0.5745, 0.1065]], "relaxed_in": "r²SCAN", "starting_structure": "a measured one from the Crystallography Open Database"}, "ground_state": {"method": "r²SCAN", "program": "dft", "energy_above_hull_meV_per_atom": 1, "magnetic_order": "none"}, "notes_on_the_results": {"notes": ["Of the sites that DFT relaxed, the cheapest is Ti3.", "Relaxing moves the nearest atoms: 5 O by between 0.61 Å inwards and 0.31 Å outwards. That counts only the distance from the site, and the whole move is up to 1.11 Å. The distances that shorten by 0.4 Å or more, to under 3.6 Å, are 1 O–O from 2.85 to 1.20 Å, 1 O–Ti from 3.77 to 3.12 Å, 1 O–Ti from 3.70 to 3.29 Å, 1 O–O from 3.24 to 2.72 Å, 1 O–O from 3.87 to 3.22 Å and 1 O–O from 4.12 to 3.33 Å.", "The crystal's gap in r²SCAN is 3.14 eV, and the vacancy leaves 1.0 empty states in it, about 1.5 eV above the valence band, and 1.0 empty states in it, about 1.9 eV above the valence band.", "Many real oxides, nitrides and halides trap a hole on one or two anions beside a cation's vacancy, and a functional without exact exchange tends to spread it. So such a vacancy's empty levels may lie much deeper in the gap, and nothing here shows that it is a shallow acceptor.", "A learned potential (PET-OMat) gave DFT its first guesses. It also pushed the atoms around this vacancy to look for other minima, and found 12 low ones, of which DFT took the four lowest. None of those led DFT to a clearly lower form. 18 further starting structures for DFT, on three of the sites, had a new bond or two between the vacancy's anions. Those gave no clearly lower form. Each guess in which two O had paired was also relaxed with spin on them from its first step. That gave the lowest form. Such a search can miss a still lower form. Also relaxed: Ti2 from a pushed guess, 0.39 eV higher (its largest move is O's 0.91 Å and its shortest new contact is O–O at 1.20 Å); Ti3 from a starting structure with spin from the first step on a guess's pair of O, 0.55 eV higher (its largest move is O's 1.16 Å and its shortest new contact is O–O at 1.21 Å); Ti1 from a starting structure with spin from the first step on a guess's pair of O, 0.57 eV higher (its largest move is O's 1.47 Å and its shortest new contact is O–O at 1.21 Å); Ti2 from another pushed guess, 0.57 eV higher; Ti3 from a pushed guess, 0.57 eV higher; Ti1 from a starting structure with spin from the first step on a guess's pair of O, 0.61 eV higher; Ti2 from a starting structure with spin from the first step on a guess's pair of O, 0.61 eV higher; Ti3 from another pushed guess, 0.74 eV higher; Ti2 from another pushed guess, 0.74 eV higher; Ti5 from a pushed guess, 0.82 eV higher; Ti2 from its first guess, 0.85 eV higher; Ti2 from another pushed guess, 0.87 eV higher; and 28 more. Part of that comparison is only on the relaxation's coarser k-points. A further site was relaxed only with that potential, which can't rule out Ti4."]}, "run_times": {"this_property": ["The learned potential PET-OMat, relaxations of a supercell with a vacancy (135 atoms, 5 defect positions): 11 min on 16 vCPUs (AMD EPYC).", "r²SCAN relaxation in a fixed cell, 66 runs (4 k-points): from 83 s (135 atoms, 13 steps) to 11 min (135 atoms, spin-polarised, 15 steps) on 16 vCPUs, summing to 3.9 h.", "r²SCAN single point, 108 runs: from 44 s (135 atoms, 4 k-points) to 10 min (135 atoms, 12 k-points, spin-polarised) on 16 vCPUs, summing to 2.6 h.", "r²SCAN single point, 8 runs: from 37 s (68 atoms, 8 k-points) to 18 min (135 atoms, 4 k-points, spin-polarised) on 4 vCPUs, summing to 55 min.", "r²SCAN single point, 3 runs (135 atoms, 4 k-points, spin-polarised): 5.4 to 9.9 min each on 16 vCPUs (AMD EPYC), summing to 21 min.", "Together these used 117 vCPU-hours.", "Its runs, timed or not, include those on the perfect crystal, but not any shared ones behind its element's energy."]}}